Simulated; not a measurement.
{"compound": "Al2(C7H16NO2)2(Me)4", "formula": "C18H44Al2N2O4", "g_per_mol": 406.5, "ligands_with_charges_guessed_from_their_bond_lengths": {"C7H16NO2": "COCCNCC(C)(C)[O-], bound by 1 N and 1 O to 2 metal atoms", "Me": "[CH3-], bound by 1 C"}, "crystal": "The start is a measured structure (at 296 K, Kim et al., 2014, doi:10.1021/om500257j; COD 4083481). As it's used here, it's in P-1 and is made of molecules, with 2 C18H44Al2N2O4 in a primitive cell.", "method": "Plane-wave PAW DFT in VASP 6.6.1, at 520 eV, without spin–orbit coupling. rev-vdW-DF2 relaxed the crystal, with its cell and in its starting symmetry unless a mode at Γ proved clearly unstable, and the free molecule. r²SCAN-D4, r²SCAN+rVV10 and, in all but the dearest crystals, PBE0-D4 are single points on those structures. The compound is taken to stay this crystal and to evaporate whole: melting, other crystal forms, the loss of a ligand and decomposition weren't calculated, so a value doesn't show that it can be sublimed. Each molecule is in a cube that keeps it over 9 Å from its images, with a dipole correction. The crystal's k-mesh is 2×2×2 for its energies, in a primitive cell of 9.4×11.6×12.7 Å, and repeats over at least 10.5 Å for its relaxation. PBE0's exact exchange is cut off at 7 Å in both phases. No other size of molecule was tried in the vapour. Its vibrations weren't calculated, so it has no vapour pressure, and the crystal's stability is untested.", "known_errors": ["In a check against measurements, rev-vdW-DF2 met our marks for enthalpies and temperatures, but missed our mark for changes between like compounds. They're mostly halides, carbonyls, cyclopentadienyls and β-diketonates, with no amide or alkoxide. Some vibrations, single points and gases' shapes were redone after its first scores.", "On 69 measured crystals the enthalpy's mean error was 13% in rev-vdW-DF2, 13% in r²SCAN-D4, 19% in r²SCAN+rVV10 and 11% in PBE0-D4, with biases of +8%, +3%, +17% and +3%. Part of that is the measurements', as two of one compound differ by 13% on average, in the 39 that have several. In rev-vdW-DF2 the change between 92 like pairs was off by 14 kJ/mol (81% of its mean size), with the right sign in 40 of the 53 changes of 10 kJ/mol or more.", "On 29, the kelvins at which a measured pressure is reached were off by 8%, 12%, 8% and 12%, in that order of methods, and the pressures by a mean 1.0, 1.6, 1.0 and 1.7 powers of ten. For the 16 metal-organics, hypothetical packings included, log10 of the calculated pressure over the measured one averaged +1.2, +1.9, +0.1 and +2.4, and 9 M(acac)3's entropies of sublimation were 12 to 20% too high, which r²SCAN+rVV10's high enthalpies offset.", "Hypothetical packings were off by 24% in 25 enthalpies and 15% in 6 temperatures, in rev-vdW-DF2. The worst temperature, ZrBr4's, was off by -44%.", "A second DFT program, our DFT code, repeated 44 early crystals' static energies on the same structures. It differed by a mean 1.5% in r²SCAN+rVV10, but was always lower in rev-vdW-DF2: by 4 to 7% for compounds with carbon, and by up to 18% for halides.", "In small crystals, 680 eV (six tested) or finer grids (five) moved the static energies by 0.6% at most. Another 3 Å on the least vacuum and the mesh's least repeat (eleven) moved them by up to 0.3%, or 2% in SbI3. A larger cell for the vibrations moved six crystals' entropies by up to 1.6%, and their lowest optical modes by up to 7%, but in 39 whose first cell had forces of over 0.04 eV/Å it moved the entropy by up to 6%, and in 17 of those a low mode by 10 to 58%. ", "For a random 30 early molecules of over 35 atoms, a longer search of the gas's shapes, from another seed, gained at most 0.6 kJ/mol (0.3% of the static energy). "], "spin": {"net_unpaired_electrons": "0", "about": "No other spin of the crystal's own molecule was calculated. The monomer's spin was chosen separately."}, "sublimation": [{"change": "Al2(C7H16NO2)2(Me)4, crystal → Al2(C7H16NO2)2(Me)4, gas", "static_energy_kJ_per_mol": {"rev-vdW-DF2": 153.0, "r²SCAN-D4": 135.3, "r²SCAN+rVV10": 156.6, "PBE0-D4": 124.9, "range": "31.7 kJ/mol, 22% of their mean size"}, "enthalpy_at_298_K_kJ_per_mol_guessed_as_2RT_less": {"rev-vdW-DF2": 148.1, "r²SCAN-D4": 130.3, "r²SCAN+rVV10": 151.7, "PBE0-D4": 119.9, "range": "31.8 kJ/mol, 23% of their mean size"}}, {"change": "1/2 Al2(C7H16NO2)2(Me)4, crystal → AlC9H22NO2 (the monomer), gas", "static_energy_kJ_per_mol": {"rev-vdW-DF2": 137.8, "r²SCAN-D4": 133.0, "r²SCAN+rVV10": 145.8, "PBE0-D4": 125.7, "range": "20.1 kJ/mol, 15% of their mean size"}, "enthalpy_at_298_K_kJ_per_mol_guessed_as_2RT_less": {"rev-vdW-DF2": 132.8, "r²SCAN-D4": 128.0, "r²SCAN+rVV10": 140.8, "PBE0-D4": 120.8, "range": "20.0 kJ/mol, 15% of their mean size"}}], "parts_of_the_first_static_energy_kJ_per_mol": {"parting_the_rigid_molecules_in_rev-vdW-DF2": 159.4, "their_relaxing_in_the_gas_in_rev-vdW-DF2": -6.3, "the_D4_term_of_r²SCAN-D4": 86.4, "the_D4_term_of_PBE0-D4": 133.7}, "in_rev-vdW-DF2": {"mean_bonds_Å": {"measured": {"Al–O": 1.902, "Al–C": 1.973, "Al–N": 2.2}, "relaxed_crystal": {"Al–O": 1.918, "Al–C": 2.002, "Al–N": 2.211}, "gas": {"Al–O": 1.917, "Al–C": 2.0, "Al–N": 2.227}}, "crystal": {"density_g_per_cm3": 1.125, "short_contacts_between_molecules_Å": {"H···H": 2.18, "C···H": 2.85, "O···H": 2.66, "Al···C": 4.39}, "space_group": "P-1", "hall_symbol": "-P 1", "cell_Å_and_degrees": [9.42, 11.637, 12.661, 63.882, 82.466, 74.365], "fractional_sites": "Al 0.1519 0.6975 0.3242; Al 0.2086 0.9660 0.2519; O 0.3865 0.3235 0.2486; O 0.8983 0.3830 0.0842; O 0.3017 0.7888 0.2617; O 0.0541 0.8793 0.2950; N 0.3356 0.5390 0.3097; N 0.0176 0.1290 0.2413; C 0.4801 0.2397 0.2000; C 0.7856 0.4955 0.0220; C 0.5642 0.7846 0.2370; C 0.4301 0.7552 0.0948; C 0.8135 0.8600 0.3899; C 0.8384 0.9934 0.1724; C 0.4381 0.3004 0.3592; C 0.9116 0.3636 0.2024; C 0.4408 0.7304 0.2233; C 0.9023 0.9480 0.2937; C 0.3373 0.4028 0.3961; C 0.0367 0.2422 0.2570; C 0.4704 0.5821 0.3041; C 0.9032 0.0660 0.3177; C 0.0338 0.6655 0.2234; C 0.1467 0.6089 0.5002; C 0.3040 0.9554 0.3891; C 0.2582 0.0757 0.0849; H 0.5888 0.2647 0.1739; H 0.4257 0.2544 0.1220; H 0.4965 0.1350 0.2635; H 0.6759 0.4845 0.0641; H 0.8076 0.5859 0.0186; H 0.7853 0.5040 0.9321; H 0.5464 0.8909 0.1805; H 0.6712 0.7349 0.2118; H 0.5694 0.7687 0.3290; H 0.3401 0.7180 0.0829; H 0.5349 0.7072 0.0655; H 0.4072 0.8615 0.0380; H 0.8167 0.7720 0.3766; H 0.6976 0.9142 0.3887; H 0.8583 0.8279 0.4771; H 0.9022 0.0555 0.1008; H 0.7228 0.0498 0.1670; H 0.8419 0.9075 0.1562; H 0.5544 0.3085 0.3501; H 0.4356 0.1994 0.4255; H 0.8058 0.3497 0.2513; H 0.9358 0.4507 0.2041; H 0.2234 0.3906 0.4061; H 0.3705 0.3891 0.4819; H 0.0433 0.2148 0.3516; H 0.1425 0.2642 0.2157; H 0.5690 0.5274 0.2733; H 0.4916 0.5661 0.3938; H 0.7924 0.1335 0.3049; H 0.9347 0.0308 0.4098; H 0.0508 0.7253 0.1284; H 0.0649 0.5613 0.2369; H 0.9136 0.6878 0.2395; H 0.2568 0.5864 0.5365; H 0.1117 0.5151 0.5379; H 0.0717 0.6728 0.5378; H 0.4255 0.9321 0.3800; H 0.2774 0.8737 0.4705; H 0.2722 0.0449 0.4054; H 0.1928 0.0655 0.0244; H 0.3747 0.0495 0.0591; H 0.2317 0.1823 0.0628; H 0.3200 0.5432 0.2291; H 0.9865 0.1671 0.1550"}, "gas": {"Al2(C7H16NO2)2(Me)4": {"search": "The learned potential OrbMol-v2 relaxed 40 shaken starts, with any groups turned, and no other isomer tried. DFT relaxed the shape that it has in the crystal's start, and the potential's lowest. They ended within 0.3 kJ/mol.", "ligand_atoms_at_bonding_distance": "Al has 2 C and 1 N and 2 O (×2)", "dipole_D": 0.09, "structure_Å": "Al -1.446 -0.487 0.058; Al 1.496 0.118 0.281; O -4.047 -2.466 -3.514; O 3.855 3.873 2.224; O 0.183 -0.867 -0.788; O -0.158 0.685 0.955; N -2.113 -1.888 -1.540; N 2.140 1.687 1.725; C -4.510 -3.054 -4.722; C 4.233 5.088 2.857; C 1.580 -2.507 -1.938; C 0.192 -0.836 -3.210; C -1.442 1.490 2.870; C -0.497 3.075 1.157; C -3.852 -3.423 -2.476; C 3.944 2.749 3.094; C 0.279 -1.706 -1.947; C -0.285 1.751 1.906; C -3.323 -2.678 -1.261; C 3.480 1.528 2.315; C -0.915 -2.673 -1.867; C 1.037 1.774 2.692; C -2.722 0.881 -0.654; C -1.906 -1.753 1.535; C 2.331 -1.367 1.327; C 2.450 1.110 -1.172; H -3.792 -3.807 -5.101; H -4.611 -2.246 -5.457; H -5.492 -3.543 -4.578; H 3.589 5.300 3.732; H 5.286 5.053 3.193; H 4.114 5.889 2.117; H 2.450 -1.835 -1.973; H 1.624 -3.171 -2.816; H 1.653 -3.119 -1.028; H -0.725 -0.224 -3.214; H 0.201 -1.460 -4.119; H 1.045 -0.146 -3.249; H -2.398 1.449 2.328; H -1.505 2.300 3.614; H -1.301 0.536 3.397; H 0.311 3.259 0.430; H -0.537 3.923 1.860; H -1.439 3.040 0.594; H -3.142 -4.206 -2.815; H -4.808 -3.925 -2.224; H 3.318 2.919 3.995; H 4.989 2.602 3.437; H -4.095 -1.981 -0.895; H -3.105 -3.389 -0.449; H 3.479 0.642 2.968; H 4.183 1.334 1.489; H -1.009 -3.246 -2.809; H -0.749 -3.384 -1.040; H 1.087 2.673 3.334; H 1.090 0.880 3.336; H -2.227 1.519 -1.412; H -3.613 0.449 -1.144; H -3.108 1.571 0.116; H -1.707 -2.810 1.275; H -2.968 -1.703 1.840; H -1.307 -1.553 2.439; H 3.405 -1.509 1.105; H 1.836 -2.331 1.123; H 2.256 -1.219 2.420; H 1.770 1.834 -1.662; H 2.831 0.459 -1.978; H 3.322 1.692 -0.819; H -2.341 -1.281 -2.338; H 2.167 2.552 1.172"}, "AlC9H22NO2 (the monomer)": {"search": "The learned potential OrbMol-v2 relaxed 64 shaken starts, with its groups turned and its ligands swung about the metal. DFT relaxed the shape that it has in the crystal's start, and the potential's lowest. The second ended lower, by 5.7 kJ/mol.", "net_unpaired_electrons": 0, "ligand_atoms_at_bonding_distance": "Al has 2 C and 1 N and 1 O", "dipole_D": 4.89, "structure_Å": "Al 0.551 -0.451 -1.204; O 1.207 -0.311 2.760; O -0.545 0.716 -1.966; N -0.470 -0.113 0.562; C 2.553 -0.399 3.220; C -2.798 1.562 -1.912; C -0.949 2.697 -0.639; C 0.759 -1.514 2.140; C -1.499 1.348 -1.132; C -0.598 -1.221 1.534; C -1.773 0.403 0.063; C 2.413 0.150 -0.911; C 0.231 -2.350 -1.657; H 2.660 -1.194 3.982; H 2.803 0.569 3.669; H 3.244 -0.606 2.382; H -3.583 2.014 -1.284; H -3.162 0.600 -2.304; H -2.605 2.228 -2.765; H -0.017 2.568 -0.065; H -1.678 3.233 -0.009; H -0.708 3.324 -1.510; H 0.679 -2.333 2.883; H 1.477 -1.828 1.356; H -0.979 -2.110 1.009; H -1.312 -0.949 2.332; H -2.343 0.893 0.874; H -2.348 -0.467 -0.295; H 2.472 1.082 -0.322; H 3.032 -0.604 -0.394; H 2.918 0.358 -1.871; H -0.833 -2.637 -1.597; H 0.799 -3.053 -1.021; H 0.545 -2.558 -2.695; H 0.026 0.642 1.055"}}}, "run_times": ["r²SCAN single point on a molecule, to choose its spin, in VASP (70 atoms): 50 s on 32 vCPUs (AMD EPYC).", "rev-vdW-DF2 relaxation of a crystal and its cell in VASP (140 atoms): 839 s on 16 vCPUs (AMD EPYC).", "single points on a crystal, up to r²SCAN+rVV10, in VASP (140 atoms): 783 s on 16 vCPUs (AMD EPYC).", "single points on a crystal, up to PBE0, in VASP (140 atoms): 5,964 s on 32 vCPUs (AMD EPYC).", "rev-vdW-DF2 single point on a molecule in its crystal's shape, in VASP (70 atoms): 100 s on 32 vCPUs (Intel Xeon).", "a search of a molecule's shapes, with the learned potential OrbMol-v2, 4 runs (35 to 70 atoms): 40 to 423 s each on 8 vCPUs (AMD EPYC, Intel Xeon).", "rev-vdW-DF2 relaxation of a molecule in VASP, 2 runs (70 atoms): 630 to 842 s each on 32 vCPUs (AMD EPYC).", "single points on a molecule, up to r²SCAN+rVV10, in VASP (70 atoms): 607 s on 32 vCPUs (AMD EPYC).", "single points on a molecule, up to PBE0, in VASP (70 atoms): 292 s on 32 vCPUs (AMD EPYC).", "r²SCAN single point on a molecule, to choose its spin, in VASP (35 atoms): 49 s on 16 vCPUs (AMD EPYC).", "rev-vdW-DF2 relaxation of a molecule in VASP, 2 runs (35 atoms): 334 to 405 s each on 16 vCPUs (AMD EPYC).", "single points on a molecule, up to r²SCAN+rVV10, in VASP (35 atoms): 360 s on 16 vCPUs (AMD EPYC).", "single points on a molecule, up to PBE0, in VASP (35 atoms): 241 s on 16 vCPUs (AMD EPYC)."]}